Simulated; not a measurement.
{"material": "amorphous Si₂₆Te₇₄", "nominal_atomic_percent": {"Si": 26.0, "Te": 74.0}, "how_its_cells_were_made": "A learned potential (a NEP) cooled 6 melts of about 100 atoms (starting temperature 1200 K) at 0.7 K/ps, under 0.3 GPa, and another, PET-MAD, annealed them. VASP, in r²SCAN+rVV10 without spin, then relaxed each glass's atoms and volume at 0 K. The melts were cooled under a load, which was chosen to bring six trial glasses near their measured densities. So fast a quench leaves more disorder than a real glass has, and the composition may really crystallise or unmix.", "cell": "Number 1 of 6. One cell's values scatter about the glass's.", "atoms_in_the_cell": {"Si": 26, "Te": 74}, "structure": {"method": "A learned potential's quench, last relaxed in r²SCAN+rVV10 by our DFT code.", "cubic_cell_side_angstrom": 15.298, "positions_angstrom": {"Si": [[5.92, 3.01, 14.05], [3.31, 11.8, 10.21], [14.71, 1.81, 12.1], [8.47, 11.75, 15.09], [3.73, 13.99, 3.67], [10.32, 5.07, 11.38], [10.47, 12.5, 3.06], [11.8, 10.25, 0.19], [8.3, 6.78, 3.28], [0.84, 4.0, 3.23], [13.6, 5.19, 4.76], [14.75, 9.31, 0.09], [14.12, 5.68, 11.91], [15.12, 12.65, 10.68], [11.51, 2.54, 9.88], [4.72, 8.1, 9.56], [3.34, 3.37, 0.63], [0.86, 1.71, 2.74], [5.6, 8.36, 3.06], [2.95, 9.94, 3.92], [9.99, 4.27, 4.15], [6.52, 1.13, 8.99], [13.87, 2.39, 9.94], [10.68, 11.74, 6.9], [8.02, 9.74, 8.96], [10.2, 0.87, 2.1]], "Te": [[3.4, 9.95, 8.46], [8.29, 5.55, 5.49], [10.52, 9.7, 8.45], [10.3, 0.58, 8.86], [3.63, 12.03, 5.26], [11.89, 6.85, 12.26], [13.02, 14.15, 10.61], [9.47, 9.44, 15.01], [7.87, 9.18, 3.86], [5.17, 1.79, 5.58], [10.95, 2.82, 12.34], [0.57, 11.17, 1.32], [7.91, 10.13, 11.5], [4.88, 8.51, 11.98], [7.02, 7.44, 8.59], [10.1, 11.84, 11.26], [1.63, 13.3, 9.05], [8.54, 2.5, 3.14], [1.51, 1.68, 0.33], [0.59, 7.51, 12.05], [8.19, 0.69, 10.81], [14.64, 4.79, 9.57], [1.98, 0.34, 4.62], [5.56, 14.26, 0.11], [14.15, 5.23, 2.28], [0.86, 13.05, 12.97], [14.85, 3.9, 13.56], [11.28, 10.69, 4.63], [10.06, 13.3, 13.7], [14.32, 10.7, 7.3], [4.11, 9.85, 1.68], [1.75, 0.78, 11.86], [12.87, 8.51, 1.6], [3.93, 4.61, 13.78], [5.05, 14.57, 8.19], [13.33, 0.02, 13.2], [12.1, 12.6, 1.15], [7.99, 5.86, 12.07], [8.09, 4.27, 14.34], [6.39, 6.4, 1.67], [5.45, 13.1, 10.53], [6.19, 11.82, 14.06], [8.09, 12.51, 2.17], [10.63, 14.74, 4.17], [8.59, 13.13, 7.05], [2.74, 10.84, 12.49], [0.45, 9.64, 3.75], [8.92, 0.41, 15.28], [0.27, 8.1, 6.62], [2.19, 2.42, 8.02], [14.03, 0.46, 3.09], [10.65, 4.71, 8.89], [6.78, 11.1, 7.25], [4.09, 7.97, 5.08], [1.06, 7.43, 14.74], [12.61, 13.25, 7.47], [5.36, 3.06, 10.32], [0.53, 4.45, 5.67], [3.17, 13.59, 1.25], [11.96, 3.34, 5.38], [5.54, 1.01, 12.54], [3.15, 6.29, 8.69], [7.62, 2.02, 6.91], [15.0, 1.1, 8.09], [13.36, 10.24, 13.49], [10.51, 5.96, 2.34], [2.34, 3.35, 10.66], [5.02, 4.52, 7.73], [12.99, 7.33, 5.93], [5.5, 2.13, 1.08], [12.38, 1.79, 1.27], [6.05, 14.96, 3.97], [3.07, 4.94, 2.59], [14.27, 10.32, 10.03]]}}, "density": {"method": "The volume that VASP's r²SCAN+rVV10 gave after the learned potential's quench.", "known_error": "It was about 4% under the measured density in 32 chalcogenide glasses and films.", "g_per_cm3": 4.72}, "thermal_conductivity": {"method": "Calculated by the harmonic theory of Allen and Feldman, in r²SCAN+rVV10 without spin, by our plane-wave PAW DFT code. That relaxed the cell's atoms again at its volume, to 0.003 eV/Å, and found its force constants by perturbation theory, at 300 eV and Γ. They were interpolated to 4×4×4 wavevectors. The long-ranged forces of the Born charges are left out in this cell, where the filled and empty levels at that k-point, which may be a defect's, lie within 0.5 eV, and the levels there are smeared by 0.05 eV. A mode's diffusivity sums its couplings to the others by the heat flux, and we gave that sum's delta function a Gaussian's standard deviation of 0.31 meV, which is four spacings of the lower half of the modes. The modes have Bose–Einstein statistics, and the structure is frozen at every temperature. Anharmonicity, the long free paths of sound waves, any electrons' heat and a film's interfaces are left out.", "known_error": "It usually reads low, and it failed its check on changes. For about 35 chalcogenide glasses and films at room temperature, it gave a median of about 0.75 of the measured value, and 0.6 to 1.15 for eight in ten. Most bulk selenides read about 0.7, as did Ge₂Sb₂Te₅, the best-measured film, while one laboratory's films and two Te-rich glasses mostly read high. It followed the changes among bulk Ge–Ga–Se glasses, but among like tellurides it did worse than assuming none. Other temperatures are unchecked, and many such glasses soften or crystallise below 600 K.", "at_300_k_w_per_m_k": 0.126, "along_x_y_and_z_at_300_k_w_per_m_k": [0.15, 0.128, 0.099], "by_temperature_w_per_m_k": {"100 K": 0.116, "150 K": 0.121, "200 K": 0.124, "250 K": 0.125, "300 K": 0.126, "400 K": 0.127, "500 K": 0.127, "600 K": 0.127}}, "run_times": ["r²SCAN+rVV10 relaxation, perturbation theory and Allen–Feldman sums in our DFT code (100 atoms): 2,479 s on 16 vCPUs (AMD EPYC)."]}